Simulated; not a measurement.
{"material": "amorphous Hf₅₉Nb₂₃Al₁₈ oxide", "nominal_atomic_percent": {"Al": 5.95, "Hf": 19.5, "Nb": 7.6, "O": 66.94}, "how_its_cells_were_made": "The learned potential PET-MAD-S 1.6 cooled 6 melts of about 103 atoms (starting temperature 4100 to 4500 K) at 91 to 98 K/ps, with its pressure corrected to DFT's, to 45% of their starting temperature, and then to 300 K in a few ps. VASP, in r²SCAN+rVV10 without spin, then relaxed each glass's atoms and volume at 0 K. Springs kept the hot anions from pairing. So fast a quench leaves more disorder than a real glass has, and the composition may really crystallise or unmix.", "cell": "Number 2 of 6. One cell's values scatter about the glass's.", "atoms_in_the_cell": {"Al": 6, "Hf": 20, "Nb": 8, "O": 69}, "structure": {"method": "A learned potential's quench, last relaxed in r²SCAN+rVV10 by our DFT code.", "cubic_cell_side_angstrom": 10.732, "positions_angstrom": {"Al": [[2.49, 2.78, 7.65], [2.46, 7.48, 4.83], [0.63, 5.38, 1.72], [8.14, 1.71, 8.47], [0.17, 4.43, 7.74], [2.72, 6.29, 7.02]], "Hf": [[8.15, 7.76, 6.67], [1.8, 1.96, 2.42], [0.25, 2.41, 10.28], [4.12, 2.51, 10.67], [5.11, 9.27, 4.95], [6.28, 5.18, 0.45], [9.76, 6.91, 9.99], [0.75, 4.28, 4.61], [10.42, 9.41, 4.46], [8.24, 4.23, 5.43], [9.41, 1.98, 3.2], [10.44, 9.99, 7.98], [2.35, 5.27, 10.0], [2.46, 9.5, 2.45], [7.83, 4.65, 8.66], [5.25, 7.09, 8.46], [5.68, 6.09, 4.43], [5.34, 1.04, 2.96], [3.59, 4.88, 2.28], [2.54, 8.49, 10.02]], "Nb": [[5.8, 8.44, 1.25], [2.72, 10.07, 6.76], [7.96, 0.54, 5.82], [7.36, 2.1, 0.7], [4.36, 3.43, 5.61], [10.17, 10.08, 0.94], [5.75, 10.42, 8.86], [9.07, 6.94, 2.98]], "O": [[9.78, 5.28, 8.73], [4.56, 1.94, 4.58], [6.45, 0.07, 4.77], [4.51, 6.19, 6.72], [2.58, 8.01, 6.54], [6.77, 8.39, 8.01], [9.36, 0.9, 7.51], [1.68, 5.25, 7.97], [8.92, 9.6, 6.21], [2.11, 1.83, 0.36], [6.48, 7.83, 5.34], [4.39, 2.94, 7.32], [0.03, 5.91, 3.38], [7.23, 0.84, 9.72], [9.9, 6.37, 1.25], [0.69, 2.85, 8.3], [5.56, 1.31, 0.96], [3.3, 6.78, 8.99], [5.36, 9.68, 2.86], [10.64, 2.34, 1.57], [2.52, 1.05, 7.28], [1.66, 4.09, 2.7], [2.96, 3.43, 9.27], [4.7, 9.92, 6.87], [0.63, 2.21, 4.11], [2.34, 3.47, 5.94], [8.87, 2.73, 9.85], [5.48, 5.72, 2.37], [7.82, 3.13, 7.42], [9.34, 8.81, 10.69], [6.31, 9.59, 10.73], [8.84, 0.67, 1.31], [4.39, 8.98, 9.15], [0.68, 10.7, 2.68], [4.53, 0.92, 9.32], [10.56, 0.34, 9.93], [6.14, 3.25, 10.24], [1.04, 7.06, 9.96], [2.26, 6.11, 1.32], [8.19, 2.23, 5.11], [0.72, 9.98, 6.17], [3.95, 4.89, 4.26], [0.68, 4.41, 0.12], [10.19, 4.4, 6.18], [3.15, 9.96, 4.85], [9.46, 3.88, 3.8], [9.42, 7.65, 4.83], [6.15, 4.29, 5.34], [3.28, 0.53, 2.53], [9.71, 8.75, 2.57], [5.52, 7.07, 10.69], [7.96, 5.94, 10.32], [1.4, 8.36, 3.78], [7.91, 5.78, 6.92], [3.87, 2.88, 2.07], [7.64, 3.85, 1.33], [6.82, 0.57, 7.38], [1.34, 9.36, 0.71], [9.21, 0.23, 4.2], [7.34, 7.63, 2.07], [7.76, 5.83, 4.04], [4.14, 4.67, 0.29], [1.68, 9.56, 8.53], [7.23, 1.81, 2.71], [3.72, 8.62, 1.09], [4.11, 7.57, 4.13], [9.62, 8.11, 8.16], [5.98, 5.34, 8.95], [1.85, 5.95, 5.39]]}}, "density": {"method": "The volume that VASP's r²SCAN+rVV10 gave after the learned potential's quench.", "known_error": "It was 4% from the measured density (root mean square) in 45 oxide glasses and dense films.", "g_per_cm3": 7.49}, "thermal_conductivity": {"method": "Calculated by the harmonic theory of Allen and Feldman, in r²SCAN+rVV10 without spin, by our plane-wave PAW DFT code. That relaxed the cell's atoms again at its volume, to 0.003 eV/Å, and found its force constants by perturbation theory, at 500 eV and Γ. They were interpolated to 4×4×4 wavevectors, with the long-ranged forces of the Born charges. A mode's diffusivity sums its couplings to the others by the heat flux, and we gave that sum's delta function a Gaussian's standard deviation of 1.2 meV, which is four spacings of the lower half of the modes. The modes have Bose–Einstein statistics, and the structure is frozen at every temperature. Anharmonicity, the long free paths of sound waves, any electrons' heat and a film's interfaces are left out.", "known_error": "It usually reads low, and it failed its check on films. For about 55 bulk oxide glasses at room temperature, it gave a median 0.8 of the measured value, and 0.65 to 1.1 for eight in ten. About a quarter of those were measured as diffusivities, which we multiplied by our own heat capacities. For 19 oxide and nitride films the median was 0.8 too, but that range was 0.5 to 1.6, and it predicted the changes between one laboratory's films no better than assuming none. In–Zn and In–Ga–Zn oxides read 0.45 to 0.75, and no oxide of Hf or Zr could be checked. Other temperatures are nearly unchecked, and the cold values can be much lower still, as Si₃N₄'s was at 100 K.", "at_300_k_w_per_m_k": 0.881, "along_x_y_and_z_at_300_k_w_per_m_k": [0.925, 0.864, 0.853], "by_temperature_w_per_m_k": {"100 K": 0.402, "150 K": 0.577, "200 K": 0.711, "250 K": 0.809, "300 K": 0.881, "400 K": 0.971, "500 K": 1.02, "600 K": 1.05}}, "dielectric_response": {"method": "Perturbation theory in r²SCAN+rVV10 by our DFT code, on a shifted 2×2×2 mesh, with the ions' part from the harmonic modes at Γ. One soft mode can dominate that part in a cell.", "known_error": "These weren't themselves checked against measurements. In 356 oxide cells both constants were a median 2% above those of a method in VASP, whose static constant erred by about 25% against measured oxides. That one was 1.6 to 1.8 times too high for five of nine films with much La or Zr, and only 0.4 to 0.6 of the four highest measured constants, those of Nb₂O₅, SrTa₂O₆, LaLuO₃ and a bismuth borate.", "electronic_dielectric_constant": 4.44, "static_dielectric_constant": 22.0, "mean_born_charges_e": {"Al": 3.06, "Hf": 5.1, "Nb": 6.06, "O": -2.45}}, "run_times": ["r²SCAN+rVV10 relaxation, perturbation theory with a field and Allen–Feldman sums in our DFT code (103 atoms): 692 s on 16 vCPUs (AMD EPYC)."]}